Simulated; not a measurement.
{"formula": "Sr3AlSn2", "space_group": "Pnma", "property": "orbital make-up of the electronic states", "method": {"name": "r²SCAN, with Löwdin's projections of the states", "program": "our DFT code", "known_error": "In our tests on 61 crystals, our DFT code and VASP agreed within 0.05 eV on a centre and 1 point on a share nine times in ten, but another choice of orbitals often changes a share by 10 to 60% of itself, and typically moves a centre by 0.1 eV, or by 0.3 for an early metal's d and 0.7 for a metal's p."}, "notes": ["Our DFT code projects the states on free atoms' orbitals, made orthogonal by Löwdin's method, and our own script averages over energy, so counts and shares are approximate.", "A shell's centre is the mean energy of the middle 80% of its filled states, over all its element's atoms, and its marks are the means around their 10% and 90% points. Its count includes its share of the bonds, so a formally empty shell has one too.", "Energies are from the Fermi level, and states are counted down to −17 eV. A shell may have gaps between its marks, so its centre is a mean and needn't be a level. Weight in a distant band can pull a mark far out, and the centre too.", "Densities of states are of both spins, and are converged to about 5%, except beside narrow peaks and in dips. Those at the Fermi level are averaged over about 0.1 eV, so beside a steep edge they take in its tail.", "The rest of the states lies in shells that aren't named, such as most elements' outer s, or in no orbital, as between the atoms. Most metals' empty p shells aren't projected on, so their neighbours' counts and shares take in part of that weight.", "The empty d shell of Sr is projected on for the shares, and not for the counts.", "The d shell of Sr is wide enough to take in part of the neighbours' states, so its weight at the Fermi level can be too high.", "These states are calculated without spin–orbit coupling, which would split Sn 5p."], "caution": "The crystal's structure or ground state is in some doubt; see the notes after the results.", "values": {"filled_shells": {"Al 3p": {"electrons_per_atom": 2.5, "centre_eV": -2.68, "lower_mark_eV": -7.3, "upper_mark_eV": -0.6}, "Sn 5s": {"electrons_per_atom": 1.6, "centre_eV": -7.13, "lower_mark_eV": -8.3, "upper_mark_eV": -3.8}, "Sn 5p": {"electrons_per_atom": 3.9, "centre_eV": -1.67, "lower_mark_eV": -3.7, "upper_mark_eV": -0.6}}, "states_at_the_fermi_level_per_eV_per_atom": 0.19, "mean_states_per_eV_per_atom_in_ranges_from_the_fermi_level": {"−1.5 to 0 eV": 0.61, "−0.3 to 0 eV": 0.35, "0 to 0.3 eV": 0.37, "0 to 1.5 eV": 0.54}, "shares_at_the_fermi_level_percent": {"Sr 4d": 43, "Sn 5p": 34, "Al 3p": 11, "Sn 5s": 2, "the rest": 10}, "states_at_the_fermi_level_per_eV_per_atom_of_its_element": {"Sr 4d": 0.16, "Al 3p": 0.13, "Sn 5s": 0.009, "Sn 5p": 0.19}}, "structure": {"cell": {"a": 13.07, "b": 4.701, "c": 13.483}, "sites": [["Sr", "4c", 0.0668, 0.25, 0.1167], ["Sr", "4c", 0.1987, 0.25, 0.8006], ["Sr", "4c", 0.3752, 0.25, 0.0554], ["Al", "4c", 0.1387, 0.25, 0.3589], ["Sn", "4c", 0.3044, 0.25, 0.4855], ["Sn", "4c", 0.4693, 0.25, 0.8167]], "relaxed_in": "r²SCAN", "starting_structure": "a calculated one from the Alexandria database"}, "ground_state": {"method": "r²SCAN", "program": "our DFT code", "energy_above_hull_meV_per_atom": 51, "magnetic_order": "antiferromagnetic"}, "notes_on_the_results": {"notes": ["Within 1.5 eV of the Fermi level the density of states, per eV and atom and averaged over about 0.1 eV, is highest (0.98) at −1.25 eV. It stays above half of that from −2.58 to −0.78 eV, which reaches beyond those 1.5 eV. Within 1.5 eV of the Fermi level it is lowest (0.18) at −0.05 eV.", "The remaining notes are on the crystal's structure and ground state.", "Only some starts reach its moments, and DFT often gives such a metal moments that the real one lacks, so this one's may not be real."]}, "run_times": {"this_property": ["Our DFT code, r²SCAN single point with density of states, 2 runs (48 atoms, 36 k-points, 200-point k-mesh for the density of states, spin-polarised): 8.9 to 9.8 min each on 16 vCPUs (AMD EPYC).", "Of these, the runs added for the analysis of the shells (methods run: r²SCAN) used 2.4 vCPU-hours.", "Of these, the runs added for the analysis of the Fermi level (methods run: r²SCAN) used 2.6 vCPU-hours.", "A calculation may also rest on runs that weren't added for it."]}}